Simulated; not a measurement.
{"formula": "KBiCdCl6", "space_group": "P-31c", "property": "Bader charges", "method": {"name": "r²SCAN+rVV10, with Bader's analysis of the density", "program": "our DFT code", "known_error": "In our tests on over 100 crystals, our DFT code's and VASP's mean charges of an element differed by 0.01 e in the median, and by about 0.3 e at most, in perchlorates, where our DFT code's match a calculation with all the electrons."}, "notes": ["A Bader charge is not an oxidation state: in a salt it's usually smaller, and in an alloy it also counts how the atoms share the space.", "Our own script averages the atoms' charges, and gives any maximum of the density on a bond between two like atoms of a non-metal or metalloid to those atoms.", "The values leave out spin–orbit coupling.", "The remaining notes are on the crystal's structure and ground state.", "Without spin–orbit coupling, the gap in r²SCAN+rVV10 of a compound of Pb, Bi or Po can be far wider than the real one, as it is in PbTe and Bi₂Te₃.", "With spin–orbit coupling a gap in r²SCAN+rVV10 is usually too narrow, so it needn't be nearer the real one than the gap without."], "structure": {"cell": {"a": 6.936, "c": 13.066}, "sites": [["K", "2b", 0, 0, 0], ["Bi", "2c", "1/3", "2/3", 0.25], ["Cd", "2d", "2/3", "1/3", 0.25], ["Cl", "12i", 0.0097, 0.3728, 0.6334]], "relaxed_in": "r²SCAN+rVV10", "starting_structure": "a calculated one from the Alexandria database"}, "values": {"mean_charges_e": {"K": 0.87, "Bi": 1.77, "Cd": 1.23, "Cl": -0.65}, "mean_basin_volumes_Å3": {"K": 21.7, "Bi": 20.4, "Cd": 15.8, "Cl": 34.6}}, "ground_state": {"method": "r²SCAN+rVV10", "program": "our DFT code", "energy_above_hull_meV_per_atom": 20, "magnetic_order": "none"}, "notes_on_the_results": {"notes": ["The basins leave out 2% of the cell, where the density is under 0.001 electrons per bohr³."]}, "run_times": {"this_property": ["Our DFT code, r²SCAN+rVV10 single point with Bader charges (18 atoms, 75 k-points): 29 s on 4 vCPUs (Intel Xeon)."]}}